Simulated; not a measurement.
{"formula": "C2H6BiN9OS", "space_group": "P-1", "property": "Bader charges", "method": {"name": "r²SCAN+rVV10, with Bader's analysis of the density", "program": "our DFT code", "known_error": "In our tests on over 100 crystals, our DFT code's and VASP's mean charges of an element differed by 0.01 e in the median, and by about 0.3 e at most, in perchlorates, where our DFT code's match a calculation with all the electrons."}, "notes": ["Sites are numbered by element in the order of the structure's list, and are given only where an element's atoms differ by 0.05 e or more.", "A Bader charge is not an oxidation state: in a salt it's usually smaller, and in an alloy it also counts how the atoms share the space.", "Our own script averages the atoms' charges, and gives any maximum of the density on a bond between two like atoms of a non-metal or metalloid to those atoms.", "The values leave out spin–orbit coupling.", "The remaining notes are on the crystal's structure and ground state.", "r²SCAN makes azides too stable beside N₂. So an azide can seem stable though the real one would release energy by giving off N₂.", "Without spin–orbit coupling, the gap in r²SCAN+rVV10 of a compound of Pb, Bi or Po can be far wider than the real one, as it is in PbTe and Bi₂Te₃.", "With spin–orbit coupling a gap in r²SCAN+rVV10 is usually too narrow, so it needn't be nearer the real one than the gap without."], "structure": {"cell": {"a": 6.309, "b": 6.876, "c": 11.391, "alpha": 98.26, "beta": 103.97, "gamma": 104.64}, "sites": [["Bi", "2i", 0.2221, 0.3259, 0.0457], ["C", "2i", 0.121, 0.1533, 0.4055], ["C", "2i", 0.4193, 0.7381, 0.5595], ["O", "2i", 0.3105, 0.3697, 0.2657], ["N", "2i", -0.0083, 0.6207, 0.3226], ["N", "2i", 0.0064, 0.5943, 0.2239], ["N", "2i", 0.0224, 0.5657, 0.1195], ["N", "2i", 0.1272, 0.9336, 0.9242], ["N", "2i", 0.2715, 0.8722, 0.8948], ["N", "2i", 0.4087, 0.812, 0.8633], ["N", "2i", 0.411, 0.1652, 0.6944], ["N", "2i", 0.4394, 0.2595, 0.7911], ["N", "2i", 0.4705, 0.3597, 0.8932], ["H", "2i", 0.0489, 0.8851, 0.6596], ["H", "2i", 0.1323, 0.0258, 0.451], ["H", "2i", 0.1601, 0.2954, 0.4737], ["H", "2i", 0.2857, 0.6721, 0.6002], ["H", "2i", 0.3889, 0.8715, 0.5258], ["H", "2i", 0.4295, 0.6266, 0.4846], ["S", "2i", 0.3197, 0.176, 0.3169]], "relaxed_in": "r²SCAN+rVV10", "starting_structure": "a measured one from the Crystallography Open Database"}, "values": {"mean_charges_e": {"Bi": 1.98, "C": -0.19, "O": -1.31, "N": -0.23, "H": 0.09, "S": 1.25}, "charges_of_unlike_sites_e": {"N1": -0.01, "N2": -0.2, "N3": -0.46, "N4": -0.37, "N5": -0.21, "N6": -0.15, "N7": -0.03, "N8": -0.2, "N9": -0.45}, "mean_basin_volumes_Å3": {"Bi": 17.9, "C": 10.4, "O": 14.7, "N": 13.6, "H": 5.7, "S": 15.8}}, "ground_state": {"method": "r²SCAN+rVV10", "program": "our DFT code", "energy_above_hull_meV_per_atom": 437, "magnetic_order": "none"}, "run_times": {"this_property": ["Our DFT code, r²SCAN+rVV10 single point with Bader charges (40 atoms, 90 k-points): 23 s on 16 vCPUs (AMD EPYC)."]}}